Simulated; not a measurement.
{"formula": "NiPd4Cu4", "space_group": "I4/mmm", "property": "orbital make-up of the electronic states", "method": {"name": "r²SCAN, with Löwdin's projections of the states", "program": "our DFT code", "known_error": "In our tests on 61 crystals, our DFT code and VASP agreed within 0.05 eV on a centre and 1 point on a share nine times in ten, but another choice of orbitals often changes a share by 10 to 60% of itself, and typically moves a centre by 0.1 eV, or by 0.3 for an early metal's d and 0.7 for a metal's p."}, "notes": ["Our DFT code projects the states on free atoms' orbitals, made orthogonal by Löwdin's method, and our own script averages over energy, so counts and shares are approximate.", "A shell's centre is the mean energy of the middle 80% of its filled states, over all its element's atoms, and its marks are the means around their 10% and 90% points. Its count includes its share of the bonds, so a formally empty shell has one too.", "Energies are from the Fermi level, and states are counted down to −12 eV. A shell may have gaps between its marks, so its centre is a mean and needn't be a level. Weight in a distant band can pull a mark far out, and the centre too.", "Densities of states are of both spins, and are converged to about 5%, except beside narrow peaks and in dips. Those at the Fermi level are averaged over about 0.1 eV, so beside a steep edge they take in its tail.", "The rest of the states lies in shells that aren't named, such as most elements' outer s, or in no orbital, as between the atoms. Most metals' empty p shells aren't projected on, so their neighbours' counts and shares take in part of that weight.", "The remaining notes are on the crystal's structure and ground state.", "r²SCAN can give a metal moments that are too large, or that the real one lacks, and can choose the wrong order."], "structure": {"cell": {"a": 7.841, "c": 3.813}, "sites": [["Ni", "2a", 0, 0, 0], ["Pd", "8i", 0.3205, 0, 0], ["Cu", "8h", 0.3374, 0.3374, 0]], "relaxed_in": "r²SCAN", "starting_structure": "a calculated one from the Alexandria database"}, "values": {"filled_shells": {"Ni 3d": {"electrons_per_atom": 8.7, "centre_eV": -1.93, "lower_mark_eV": -4.0, "upper_mark_eV": -0.5}, "Pd 4d": {"electrons_per_atom": 9.4, "centre_eV": -2.71, "lower_mark_eV": -4.7, "upper_mark_eV": -0.7}, "Cu 3d": {"electrons_per_atom": 9.8, "centre_eV": -2.38, "lower_mark_eV": -4.0, "upper_mark_eV": -1.0}}, "states_at_the_fermi_level_per_eV_per_atom": 0.42, "mean_states_per_eV_per_atom_in_ranges_from_the_fermi_level": {"−1.5 to 0 eV": 1.76, "−0.3 to 0 eV": 0.7, "0 to 0.3 eV": 0.38, "0 to 1.5 eV": 0.34}, "shares_at_the_fermi_level_percent": {"Pd 4d": 32, "Ni 3d": 28, "Cu 3d": 15, "the rest": 24}, "states_at_the_fermi_level_per_eV_per_atom_of_its_element": {"Ni 3d": 1.06, "Pd 4d": 0.31, "Cu 3d": 0.15}}, "ground_state": {"method": "r²SCAN", "program": "our DFT code", "energy_above_hull_meV_per_atom": 44, "magnetic_order": "antiferromagnetic"}, "notes_on_the_results": {"notes": ["Within 1.5 eV of the Fermi level the density of states, per eV and atom and averaged over about 0.1 eV, is highest (2.50) at −0.90 eV. Within 1.5 eV of the Fermi level it is lowest (0.23) at +1.35 eV."]}, "run_times": {"this_property": ["Our DFT code, r²SCAN single point with density of states (18 atoms, 225 k-points, 1,377-point k-mesh for the density of states, spin-polarised): 53 s on 16 vCPUs (AMD EPYC)."]}}